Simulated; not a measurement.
{"formula": "Ti2RhSi2", "space_group": "C2/m", "property": "plasma frequency and Fermi velocity", "method": {"name": "r²SCAN", "program": "The DFT code and BoltzTraP2 26.3.1", "known_error": "In our tests on 28 metals, its plasma frequencies missed the measured ones by 13% in the median and were mostly too high, most of all in the magnets Fe and FeSn, at 1.7 and 2.6 times the measured."}, "notes": ["BoltzTraP2 interpolated the bands from 3128 irreducible k-points. The sums over the Fermi surface are at 300 K, without spin–orbit coupling. The plasma frequency is Drude's, unscreened. All electrons are taken to have one mean free path λ, which isn't calculated. Correlations that make electrons heavier are left out."], "values": {"plasma_frequency_eV": 2.67, "rms_fermi_velocity_1e5_m_per_s": 2.49, "resistivity_times_mean_free_path_1e-16_ohm_m2": 19.3, "lowest_plasma_frequency_eV": 2.33, "highest_plasma_frequency_eV": 3.19, "resistivity_times_mean_free_path_along_best_axis_1e-16_ohm_m2": 14.3, "resistivity_times_mean_free_path_along_worst_axis_1e-16_ohm_m2": 24.2}, "structure": {"cell": {"a": 9.734, "b": 3.823, "c": 8.998, "beta": 117.92}, "sites": [["Ti", "4i", 0.0077, 0, 0.1793], ["Ti", "4i", 0.1827, 0, 0.5981], ["Rh", "4i", 0.2819, 0, 0.134], ["Si", "4i", 0.3657, 0, 0.9228], ["Si", "4i", 0.4715, 0, 0.6169]], "relaxed_in": "r²SCAN", "starting_structure": "a calculated one from the Alexandria database"}, "ground_state": {"method": "r²SCAN", "program": "dft", "energy_above_hull_meV_per_atom": 59, "magnetic_order": "none"}, "notes_on_the_results": {"notes": ["The plasma frequency is 3.19 eV at 8° from a, 2.41 along b and 2.33 at 8° from the normal to the ab plane, with a root mean square of 2.67. On their own k-mesh, these sums have 0.65 states per eV and atom at the Fermi level.", "The resistivity times λ is 14.3 × 10⁻¹⁶ Ω m² at 10° from a, 22.6 at 10° from the normal to the ab plane and 24.2 along b, with a harmonic mean of 19.3.", "The remaining notes are on the crystal's structure and ground state.", "Another structure of this formula, one from Alexandria in space group P4/mbm, lies 57 meV per atom below the crystal."]}, "run_times": {"this_property": ["r²SCAN single point with band energies, 8 runs (10 atoms, 300 k-points): from 6 s (bands at 134 k-points) to 51 s (bands at 1,564 k-points) on 16 vCPUs, summing to 2.8 min.", "BoltzTraP2, band interpolation and Boltzmann transport, 4 runs (10 atoms): from 3 s (5 bands, 134 irreducible k-points) to 47 s (6 bands, 3,128 irreducible k-points) on 4 vCPUs (AMD EPYC), summing to 59 s.", "Together these used 49 vCPU-minutes."]}}